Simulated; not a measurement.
{"material": "amorphous Ti₀.₈Sr₀.₂O₁.₈ on 4H-SiC", "family": "amorphous insulators on GaN and silicon carbide", "design": {"channel": "4H-SiC", "host": "Ti", "guest": "Sr", "share": 0.2, "nitrogen": 0}, "what": "one cell of amorphous Ti₀.₈Sr₀.₂O₁.₈", "formula": "Sr7Ti28O63", "method": "Quenched from the melt with the learned potential PET-MAD, which also gave the vibrations, and relaxed with its cell in r²SCAN (our DFT code). The gap with vibrations is from one snapshot, so its difference from the gap at rest is noisy. A gap is at Γ. It passes over one filled level for every 20 anions, and up to as many empty ones that are spread over fewer than ten atoms. The number of empty levels that are passed over is 0 in r²SCAN, 0 in HSE06, and in dielectric-dependent PBE0 0 at rest and 1 in the snapshot. So those four gaps may not all end on the same level. With no empty level passed over in each, and the same filled ones, the gaps would be 3.53, 4.74, 5.47 and 4.98 eV. Our DFT code is version 0.2.0, and VASP is version 6.6.1, in our patched build r10. PET-MAD gives forces in two ways, as the gradient of its energy and by a quicker direct prediction, which needn't agree with it. This cell was quenched with the gradient, and the glasses in the method's own check against measurements with the direct forces. The optical permittivity is from r²SCAN in VASP.", "check_against_measurements": {"summary": "Barriers for holes were compared with 18 photoemission values from three groups, mostly of simple oxides on GaN. A change of insulator within one group's values was 0.63 eV off, against 1.03 eV for predicting no change, but among the metal oxides alone it was hardly better than predicting no change. Barriers for electrons failed the same check (1.6 eV off, no better than no change), and oxynitrides, the interface's own dipole and the other properties are unchecked.", "properties": {"barrier for holes": {"bar": "missed, with an error in a change of 0.63 eV, where 0.5 was allowed and predicting no change gives 1.03", "least_change_taken_as_resolved": "0.65 eV"}}, "failed": {"barrier for electrons": "an error in a change of 1.63 eV, against a bar of 0.50 and 1.60 for predicting no change"}}, "known_limit": "Against 12 measured cases on GaN and SiC, ten of this method's conduction edges were within about 0.8 eV, as often high as low. MgO's was about 3 eV too low, and that of an oxide of Al and Ti 1.5 eV too high. So a change in the barrier for electrons between insulators was no better than predicting none.", "caveats": ["By our own rule, a cell is partly crystallised if its cations' strongest Bragg peak is over half a perfect crystal's. Glassy ones have 0.15 to 0.4 of it, and some lie between.", "The hybrid's gaps of these glasses can miss those of real films by about 2 eV either way. Silica's is 9.9 eV against a measured 8.9 (Afanas'ev and Stesmans, 2000), and MgO's barriers on GaN are 2.3 eV for holes and 0.1 for electrons, against a measured 1.2 and 2.8 (Supardan and colleagues, 2019)."], "quench_ps": 14.1, "partly_crystallised": false, "density_g_cm3": 3.461, "optical_permittivity_zz": 4.061, "gap_ev": {"r2scan": 3.532, "hse06": 4.735, "dielectric_dependent_pbe0": 5.465, "dielectric_dependent_pbe0_with_vibrations": 5.043}, "cations": {"Sr": {"anions_around": 7.0, "median_bond_angstrom": 2.58}, "Ti": {"anions_around": 5.036, "median_bond_angstrom": 1.887}}, "largest_force_left_ev_angstrom": 0.053, "structure_from_learned_potential": {"lattice_angstrom": [[11.257, 0.0, 0.0], [0.0, 11.257, 0.0], [0.0, 0.0, 11.257]], "sites_fractional": [["O", 0.8985, 0.5598, 0.7242], ["Ti", 0.9444, 0.1052, 0.1354], ["O", 0.885, 0.2788, 0.7541], ["O", 0.4761, 0.0114, 0.8336], ["Ti", 0.5056, 0.3861, 0.2616], ["Ti", 0.1894, 0.6992, 0.4252], ["O", 0.4017, 0.7708, 0.732], ["Ti", 0.2955, 0.3974, 0.7146], ["O", 0.6505, 0.311, 0.6615], ["O", 0.008, 0.3888, 0.3751], ["Ti", 0.9101, 0.2596, 0.3508], ["O", 0.5222, 0.8959, 0.537], ["O", 0.6798, 0.6205, 0.9506], ["O", 0.6788, 0.0025, 0.7023], ["O", 0.0993, 0.6984, 0.7786], ["Ti", 0.7908, 0.9579, 0.2989], ["Ti", 0.3933, 0.9615, 0.9814], ["Ti", 0.7272, 0.4846, 0.3689], ["O", 0.6498, 0.5368, 0.7269], ["Ti", 0.354, 0.1459, 0.772], ["O", 0.7759, 0.9336, 0.471], ["O", 0.4274, 0.0098, 0.1344], ["Ti", 0.61, 0.9092, 0.8187], ["Sr", 0.2054, 0.951, 0.2785], ["O", 0.0897, 0.623, 0.5469], ["O", 0.8645, 0.7625, 0.8451], ["O", 0.2833, 0.8148, 0.5091], ["O", 0.4268, 0.5105, 0.7659], ["O", 0.2249, 0.2921, 0.4239], ["Ti", 0.0153, 0.8384, 0.7839], ["O", 0.5396, 0.2308, 0.2132], ["O", 0.4973, 0.8222, 0.9557], ["Sr", 0.7514, 0.3615, 0.0898], ["O", 0.706, 0.6452, 0.3769], ["O", 0.4233, 0.6247, 0.0774], ["O", 0.8389, 0.9645, 0.1325], ["O", 0.9872, 0.9253, 0.9372], ["O", 0.4966, 0.6357, 0.5423], ["O", 0.1433, 0.9533, 0.7874], ["Ti", 0.573, 0.2806, 0.5255], ["Ti", 0.0609, 0.5569, 0.6977], ["Ti", 0.5699, 0.3922, 0.7851], ["Sr", 0.8955, 0.7392, 0.5017], ["O", 0.0711, 0.163, 0.8868], ["O", 0.2699, 0.4625, 0.5764], ["O", 0.4245, 0.2591, 0.5584], ["Ti", 0.5597, 0.6945, 0.0371], ["O", 0.3777, 0.081, 0.3642], ["Ti", 0.2898, 0.1541, 0.4899], ["Ti", 0.757, 0.6401, 0.8086], ["O", 0.1779, 0.4754, 0.7953], ["O", 0.6453, 0.7556, 0.746], ["O", 0.3474, 0.0425, 0.6328], ["O", 0.9602, 0.8854, 0.649], ["O", 0.3136, 0.7279, 0.2929], ["O", 0.8943, 0.2303, 0.5196], ["O", 0.9441, 0.4, 0.9798], ["Ti", 0.3771, 0.8806, 0.6151], ["Sr", 0.0353, 0.469, 0.1673], ["O", 0.9781, 0.2544, 0.1932], ["O", 0.1611, 0.0704, 0.4736], ["O", 0.895, 0.0861, 0.3077], ["Sr", 0.0335, 0.1009, 0.6485], ["O", 0.4272, 0.2868, 0.7964], ["O", 0.1882, 0.5969, 0.0929], ["O", 0.8002, 0.4663, 0.509], ["O", 0.233, 0.2302, 0.6969], ["Sr", 0.2765, 0.6646, 0.902], ["Ti", 0.1481, 0.4262, 0.458], ["O", 0.6178, 0.1354, 0.4669], ["O", 0.2559, 0.8868, 0.9948], ["O", 0.0909, 0.0442, 0.1087], ["O", 0.7095, 0.9204, 0.9375], ["O", 0.6348, 0.3648, 0.9154], ["Ti", 0.6517, 0.9973, 0.5454], ["O", 0.6263, 0.9755, 0.2859], ["Ti", 0.943, 0.2646, 0.9049], ["O", 0.8507, 0.8072, 0.3007], ["Ti", 0.301, 0.5926, 0.1971], ["O", 0.5716, 0.4085, 0.4154], ["O", 0.7713, 0.32, 0.3118], ["O", 0.2956, 0.0979, 0.9215], ["O", 0.8686, 0.7256, 0.0826], ["O", 0.1874, 0.5444, 0.3421], ["Ti", 0.5131, 0.6409, 0.6894], ["Ti", 0.7827, 0.6856, 0.2174], ["Ti", 0.5031, 0.0814, 0.2595], ["Ti", 0.1381, 0.0224, 0.9367], ["O", 0.0395, 0.4032, 0.6055], ["Sr", 0.5202, 0.7567, 0.3675], ["O", 0.8386, 0.5336, 0.236], ["O", 0.6095, 0.4839, 0.2024], ["O", 0.0823, 0.7884, 0.3683], ["O", 0.3619, 0.4395, 0.2268], ["Ti", 0.8815, 0.3612, 0.613], ["O", 0.8567, 0.1717, 0.01], ["Ti", 0.8513, 0.8595, 0.9967], ["O", 0.6324, 0.7447, 0.17]]}, "structure_after_r2scan": {"lattice_angstrom": [[11.245, 0.174, 0.176], [0.174, 11.11, 0.126], [0.176, 0.126, 11.379]], "sites_fractional": [["O", 0.8981, 0.5636, 0.7228], ["Ti", 0.9457, 0.1039, 0.1335], ["O", 0.8833, 0.2797, 0.7542], ["O", 0.4766, 0.0106, 0.8297], ["Ti", 0.505, 0.3873, 0.2646], ["Ti", 0.1874, 0.706, 0.4271], ["O", 0.4015, 0.7704, 0.7361], ["Ti", 0.2953, 0.3963, 0.7121], ["O", 0.6475, 0.3098, 0.6658], ["O", 0.015, 0.3829, 0.3715], ["Ti", 0.915, 0.2551, 0.3491], ["O", 0.5229, 0.8958, 0.5373], ["O", 0.6858, 0.6132, 0.9587], ["O", 0.6813, 0.001, 0.6984], ["O", 0.0988, 0.6929, 0.7745], ["Ti", 0.7918, 0.9578, 0.2981], ["Ti", 0.3941, 0.9589, 0.978], ["Ti", 0.7248, 0.4831, 0.3688], ["O", 0.6509, 0.5332, 0.7411], ["Ti", 0.3539, 0.1438, 0.7699], ["O", 0.7764, 0.9305, 0.468], ["O", 0.4225, 0.0093, 0.1296], ["Ti", 0.616, 0.9105, 0.8202], ["Sr", 0.2055, 0.9603, 0.2791], ["O", 0.0849, 0.6272, 0.5444], ["O", 0.8619, 0.763, 0.8502], ["O", 0.291, 0.8097, 0.5076], ["O", 0.4241, 0.5094, 0.7657], ["O", 0.2384, 0.2998, 0.4234], ["Ti", 0.0121, 0.8354, 0.7842], ["O", 0.5422, 0.2333, 0.2077], ["O", 0.5061, 0.8221, 0.9546], ["Sr", 0.7489, 0.3666, 0.0867], ["O", 0.699, 0.6453, 0.3741], ["O", 0.4203, 0.6264, 0.0755], ["O", 0.8372, 0.967, 0.1331], ["O", 0.9863, 0.9228, 0.937], ["O", 0.5065, 0.6376, 0.5494], ["O", 0.1436, 0.9445, 0.7864], ["Ti", 0.5738, 0.2822, 0.5318], ["Ti", 0.0624, 0.553, 0.6944], ["Ti", 0.5663, 0.3881, 0.7923], ["Sr", 0.893, 0.742, 0.5044], ["O", 0.0702, 0.1591, 0.8822], ["O", 0.2607, 0.469, 0.5785], ["O", 0.425, 0.2551, 0.5652], ["Ti", 0.5613, 0.6908, 0.0413], ["O", 0.3846, 0.0822, 0.3613], ["Ti", 0.2962, 0.1558, 0.4883], ["Ti", 0.7603, 0.637, 0.8128], ["O", 0.173, 0.4678, 0.796], ["O", 0.6484, 0.7542, 0.7493], ["O", 0.3431, 0.0401, 0.6325], ["O", 0.9601, 0.8873, 0.651], ["O", 0.3088, 0.7359, 0.2888], ["O", 0.8989, 0.2273, 0.5192], ["O", 0.9447, 0.4024, 0.9757], ["Ti", 0.3771, 0.8773, 0.6148], ["Sr", 0.0359, 0.4664, 0.161], ["O", 0.9838, 0.251, 0.1919], ["O", 0.1664, 0.0772, 0.4729], ["O", 0.9, 0.0811, 0.3065], ["Sr", 0.0385, 0.1007, 0.6503], ["O", 0.4246, 0.2835, 0.7976], ["O", 0.1856, 0.6008, 0.094], ["O", 0.795, 0.4643, 0.5083], ["O", 0.2327, 0.2331, 0.6977], ["Sr", 0.273, 0.6594, 0.9004], ["Ti", 0.1463, 0.4298, 0.4552], ["O", 0.6289, 0.1407, 0.4723], ["O", 0.2598, 0.8805, 0.9899], ["O", 0.0919, 0.037, 0.104], ["O", 0.7098, 0.9349, 0.9373], ["O", 0.6239, 0.3561, 0.9237], ["Ti", 0.6516, 0.9956, 0.5453], ["O", 0.6254, 0.9786, 0.2859], ["Ti", 0.9433, 0.2659, 0.9019], ["O", 0.8517, 0.8032, 0.2993], ["Ti", 0.2969, 0.5991, 0.1966], ["O", 0.5695, 0.4069, 0.4157], ["O", 0.776, 0.3189, 0.3111], ["O", 0.2915, 0.0944, 0.9176], ["O", 0.8659, 0.7263, 0.083], ["O", 0.1822, 0.5531, 0.3421], ["Ti", 0.5168, 0.6406, 0.6952], ["Ti", 0.7793, 0.6868, 0.2185], ["Ti", 0.5017, 0.0813, 0.2464], ["Ti", 0.1377, 0.0136, 0.9334], ["O", 0.036, 0.403, 0.6003], ["Sr", 0.5115, 0.7597, 0.3694], ["O", 0.8374, 0.532, 0.2363], ["O", 0.607, 0.4874, 0.2042], ["O", 0.0821, 0.8057, 0.3779], ["O", 0.3617, 0.4451, 0.2319], ["Ti", 0.8795, 0.3583, 0.6099], ["O", 0.8578, 0.1769, 0.0125], ["Ti", 0.848, 0.8627, 0.997], ["O", 0.6268, 0.7464, 0.1704]]}, "run_times": ["r²SCAN and HSE06 on the channel's crystal in our DFT code (8 atoms): 8 s on 16 vCPUs (Intel Xeon).", "melt and quench of the insulator on the channel with PET-MAD, 10 runs (278 atoms): 1,322 to 4,256 s each on 16 vCPUs (AMD EPYC).", "r²SCAN relaxation of the stack in our DFT code, 10 runs (374 atoms): 235 to 494 s each on 16 vCPUs (Intel Xeon).", "melt, quench and vibrations of the glass with PET-MAD, on its energy's gradient, 6 runs (98 atoms): 3,254 to 5,744 s each on 4 vCPUs (AMD EPYC).", "r²SCAN relaxation of the glass in our DFT code, 6 runs (98 atoms): 133 to 632 s each on 16 vCPUs (AMD EPYC, Intel Xeon).", "levels of the glass in our DFT code, once with HSE06 and twice with dielectric-dependent PBE0, 6 runs (98 atoms): 265 to 808 s each on 16 vCPUs (AMD EPYC, Intel Xeon)."]}